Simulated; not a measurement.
{"formula": "Pu2Br3Cl", "space_group": "C2/m", "property": "relaxed structure and formation energy", "method": {"name": "r²SCAN+rVV10", "program": "dft", "known_error": "On compounds of Pa to Cm in our tests, with or without rVV10, it missed over 50 measured formation enthalpies by 0.07 to 0.08 eV per atom and 147 volumes by 2.2% on average."}, "notes": ["A learned potential took the relaxation's first steps, and DFT finished it. No distortion of lower symmetry was looked for, except any that an order of spins or orbitals brings, so the crystal may be unstable against one.", "The values with spin–orbit coupling rest on a further run, with no atom moved and the spins started along c. All the others leave it out. With Pa to Cm we haven't tested the coupling's effect on the formation energy against measurement, and it can differ much between functionals and between programs.", "The hull is built from a list of measured and predicted phases of these elements, in the same method. Most of those were relaxed by a learned potential and then loosely by DFT, which in a few left the potential's cell as it was.", "In our tests the cohesive energies of Th to Cm missed by up to 1 eV per atom.", "The density takes Pu's mass number as 244.", "A label such as Pu1 counts that element's sites, in the structure's order.", "The formation energy is relative to distorted δ-Pu (not its usual form, antiferromagnetic in r²SCAN+rVV10, unlike the real metal), solid Br₂ and Cl₂ molecules.", "Our list of phases has no other structure of this formula, so none was compared.", "A partly filled 5f shell has several states in r²SCAN, and a calculation can end in one that is up to 0.1 eV per atom above the lowest, with another gap and another ranking of the magnetic orders. In our tests, r²SCAN's volumes for metals with moments on plutonium ran from 6% too small to 10% too large. In our tests, r²SCAN put plutonium's dihalides, Pu₂Cl₅ and Pu₂Br₅ 50 to 150 meV per atom below mixtures of the metal and the trihalide. That is doubtful, since a study of the phase diagram of Pu and PuCl₃ found no lower chloride (Los Alamos report LADC-5728).", "The moments on plutonium are the spins alone, without the orbital moment, which opposes the spin and is usually as large or larger. The real moments on plutonium, and their order, may be quite different, and in many such metals they vanish. With five 5f electrons plutonium's real moment is about 1 μB at most, and with six it is zero, so a larger spin here doesn't mean a larger real moment.", "Plutonium has no stable isotope, so this crystal is radioactive.", "Without a U, r²SCAN+rVV10 can turn an insulating oxide or halide with moments into a metal.", "r²SCAN+rVV10 can give a metal moments that are too large, or that the real one lacks, and can choose the wrong order."], "caution": "Some of these results are doubtful; see the notes after them.", "structure": {"cell": {"a": 16.781, "b": 4.514, "c": 11.106, "beta": 115.17}, "sites": [["Pu", "4i", 0.111, 0, 0.4214], ["Pu", "4i", 0.3559, 0, 0.1664], ["Br", "4i", 0.1581, 0, 0.0213], ["Br", "4i", 0.2824, 0, 0.3887], ["Br", "4i", 0.4475, 0, 0.7771], ["Cl", "4i", 0.0752, 0, 0.6581]], "relaxed_in": "r²SCAN+rVV10", "before_relaxation": {"source": "a calculated one from the Alexandria database", "space_group": "C2/m", "cell": {"a": 16.977, "b": 4.381, "c": 11.885, "beta": 119.34}, "sites": [["Pu", "4i", 0.114, 0, 0.4313], ["Pu", "4i", 0.3551, 0, 0.1683], ["Br", "4i", 0.1546, 0, 0.011], ["Br", "4i", 0.2729, 0, 0.3795], ["Br", "4i", 0.448, 0, 0.7658], ["Cl", "4i", 0.0774, 0, 0.6538]]}}, "values": {"formation_energy_eV_per_atom": -1.928, "energy_above_hull_meV_per_atom": 32, "cohesive_energy_eV_per_atom": 4.12, "band_gap_eV": 0.0, "states_at_fermi_level_per_eV_per_atom": 0.12, "unenhanced_sommerfeld_coefficient_mJ_per_K2_per_mol_of_atoms": 0.28, "density_g_per_cm3": 6.66, "volume_Å3_per_atom": 31.73, "magnetic_order": "ferromagnetic", "kind_of_order_is_decided_in_this_method": true, "net_moment_μB_per_formula_unit": 12.0, "formation_energy_with_spin_orbit_eV_per_atom": -1.815, "band_gap_with_spin_orbit_eV": 0.0, "states_at_fermi_level_with_spin_orbit_per_eV_per_atom": 0.56, "dimensions_of_bonding": 3, "is_polar": false, "nearest_neighbours_Å": {"Pu–Cl": 2.86, "Pu–Br": 3.01}, "neighbours": {"Pu1": "2 Cl at 2.86 and 2.93 Å and 5 Br (2 at 3.01, 1 at 3.05 and 2 at 3.09 Å)", "Pu2": "2 Cl at 2.88 Å and 5 Br (3 at 3.01, 1 at 3.09 and 1 at 3.20 Å)", "Br1": "3 Pu at 3.01 Å", "Br2": "4 Pu (1 at 3.05, 2 at 3.09 and 1 at 3.20 Å)", "Br3": "3 Pu (2 at 3.01 and 1 at 3.09 Å)", "Cl": "4 Pu (1 at 2.86, 2 at 2.88 and 1 at 2.93 Å)"}, "lowest_mixture_of_other_formulas": [{"formula": "Pu3Br7", "space_group": "P6_3mc", "share_of_atoms": 0.536, "formation_energy_eV_per_atom": -1.907, "structure_is_from": "Alexandria"}, {"formula": "Pu3Br3Cl4", "space_group": "I-43d", "share_of_atoms": 0.417, "formation_energy_eV_per_atom": -2.254, "structure_is_from": "Alexandria"}, {"formula": "Pu", "share_of_atoms": 0.048}], "energy_above_that_mixture_meV_per_atom": 32}, "notes_on_the_results": {"notes": ["The states at the Fermi level are averaged over about 0.1 eV. Its bands overlap so little that this average may be what gives it most of them, so they and the Sommerfeld coefficient are only rough.", "Through its 5 Br and 2 Cl, Pu1 shares edges with 9 Pu, and a corner with 1 Pu. Through its 5 Br and 2 Cl, Pu2 shares edges with 8 Pu, and a corner with 1 Pu.", "Any gap is under 0.05 eV, as the valence and conduction bands touch or nearly do. They are at most 0.03 eV apart. DFT can miss strong correlation in the 5f bands of plutonium, so the real states at the Fermi level may be quite different.", "With spin–orbit coupling it has no gap, as the valence and conduction bands, of both spins together, overlap by at least 0.13 eV. Spin–orbit coupling's change in the states at the Fermi level is so large that it may come from a sharp peak in the density of states, and is then unreliable."]}, "run_times": {"relaxation_and_ground_state": ["The learned potential PET-OMat, first guess at the structure, which DFT may not use (12 atoms): 7 s on 4 vCPUs (AMD EPYC).", "r²SCAN+rVV10 single point (12 atoms, 36 k-points, spin-polarised): 4.4 min on 4 vCPUs (Intel Xeon).", "r²SCAN+rVV10 single point, 37 runs (spin-polarised): from 33 s (12 atoms, 60 k-points, light settings) to 6.6 min (24 atoms, 144 k-points) on 16 vCPUs (Intel Xeon), summing to 60 min.", "r²SCAN+rVV10 relaxation (12 atoms, 108 k-points, spin-polarised, 9 steps): 7.5 min on 16 vCPUs (Intel Xeon).", "r²SCAN+rVV10 single point with band energies, 3 runs (12 atoms, 288 k-points, spin-polarised): from 3.9 min (bands at 11 k-points) to 5.0 min (bands at 168 k-points) on 16 vCPUs (Intel Xeon), summing to 14 min.", "r²SCAN+rVV10 single point with density of states (12 atoms, 54 k-points, 432-point k-mesh for the density of states, spin-polarised): 89 s on 16 vCPUs (Intel Xeon).", "r²SCAN+rVV10+SOC single point with density of states (12 atoms, 54 k-points, 432-point k-mesh for the density of states): 21 min on 16 vCPUs (Intel Xeon).", "r²SCAN+rVV10+SOC single point with band energies (12 atoms, 54 k-points, bands at 14 k-points): 7.2 min on 16 vCPUs (Intel Xeon).", "Together these used 30 vCPU-hours."]}}